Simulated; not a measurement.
{"formula": "Pd4Ag3Sn", "space_group": "I4/mmm", "property": "plasma frequency and Fermi velocity", "method": {"name": "r²SCAN", "program": "The DFT code and BoltzTraP2 26.3.1", "known_error": "In our tests on 28 metals, its plasma frequencies missed the measured ones by 13% in the median and were mostly too high, most of all in the magnets Fe and FeSn, at 1.7 and 2.6 times the measured."}, "notes": ["BoltzTraP2 interpolated the bands from 387 irreducible k-points. The sums over the Fermi surface are at 300 K, without spin–orbit coupling. The plasma frequency is Drude's, unscreened. All electrons are taken to have one mean free path λ, which isn't calculated. Correlations that make electrons heavier are left out."], "structure": {"cell": {"a": 4.635, "c": 12.19}, "sites": [["Pd", "8g", 0, 0.5, 0.1221], ["Ag", "2a", 0, 0, 0], ["Ag", "4e", 0, 0, 0.2474], ["Sn", "2b", 0, 0, 0.5]], "relaxed_in": "r²SCAN", "starting_structure": "a calculated one from the Alexandria database"}, "values": {"plasma_frequency_eV": 5.93, "rms_fermi_velocity_1e5_m_per_s": 8.92, "resistivity_times_mean_free_path_1e-16_ohm_m2": 12.9, "lowest_plasma_frequency_eV": 5.32, "highest_plasma_frequency_eV": 6.21, "resistivity_times_mean_free_path_along_best_axis_1e-16_ohm_m2": 11.4, "resistivity_times_mean_free_path_along_worst_axis_1e-16_ohm_m2": 17.4}, "ground_state": {"method": "r²SCAN", "program": "dft", "energy_above_hull_meV_per_atom": 34, "magnetic_order": "none"}, "notes_on_the_results": {"notes": ["The plasma frequency is 6.21 eV in the ab plane and 5.32 along c, with a root mean square of 5.93. On their own k-mesh, these sums have 0.28 states per eV and atom at the Fermi level.", "The resistivity times λ is 11.4 × 10⁻¹⁶ Ω m² in the ab plane and 17.4 along c, with a harmonic mean of 12.9."]}, "run_times": {"this_property": ["r²SCAN single point with band energies, 2 runs (8 atoms, 400 k-points): 17 s (bands at 65 k-points) and 25 s (bands at 153 k-points) on 4 vCPUs (AMD EPYC).", "r²SCAN single point with band energies, 3 runs (8 atoms, 400 k-points): from 11 s (bands at 387 k-points) to 16 s (bands at 320 k-points) on 16 vCPUs (AMD EPYC), summing to 41 s.", "BoltzTraP2, band interpolation and Boltzmann transport, 3 runs (8 atoms, 6 bands): from 9 s (65 irreducible k-points) to 11 s (153 irreducible k-points) on 4 vCPUs (AMD EPYC), summing to 29 s.", "Together these used 16 vCPU-minutes."]}}